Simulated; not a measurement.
{"formula": "Zn9Mn3(PO4)8", "space_group": "P-1", "property": "relaxed structure and formation energy", "method": {"name": "r²SCAN+U (U = 1.7 eV on Mn)", "program": "dft", "known_error": "On oxides and halides with a U in our tests, it missed measured formation enthalpies by 0.03 eV per atom and volumes by 1% on average. Its competing phases and elements may have used any of our builds. Put on one zero, their energies agreed within 0.13 meV per atom in nine of ten, but about one magnetic run in fifty ended in another state."}, "notes": ["A learned potential took the relaxation's first steps, and DFT finished it. No distortion of lower symmetry was looked for, except any that an order of spins or orbitals brings, so the crystal may be unstable against one.", "The hull is built from a list of measured and predicted phases of these elements, in the same method. Most of those were relaxed by a learned potential and then loosely by DFT, which in a few left the potential's cell as it was.", "The energies of the metals with a U, and of O₂, F₂ and Cl₂, each have a shift that is fitted to measured formation enthalpies.", "A label such as Zn1 counts that element's sites, in the structure's order.", "The formation energy is relative to hcp Zn, Mn's fitted energy, black P (measured enthalpies usually start from red P or else from white P, which lies higher) and O₂'s fitted energy.", "Our list of phases has no other structure of this formula, so none was compared.", "The relaxed crystal is itself among the listed phases, one from the Materials Project.", "In our tests on oxides of divalent Mn or Ni, the gap in r²SCAN with a U was mostly too narrow, by up to 1.8 eV.", "r²SCAN+U can choose the wrong magnetic order, or give one to a crystal that really has none."], "caution": "Some of these results are doubtful; see the notes after them.", "structure": {"cell": {"a": 5.054, "b": 11.42, "c": 11.435, "alpha": 97.07, "beta": 93.26, "gamma": 93.27}, "sites": [["Zn", "1a", 0, 0, 0], ["Zn", "2i", 0.0665, 0.2423, 0.8814], ["Zn", "2i", 0.0778, 0.7428, 0.3749], ["Zn", "2i", 0.4163, 0.1216, 0.2581], ["Zn", "2i", 0.422, 0.6237, 0.7565], ["Mn", "1e", 0.5, 0.5, 0], ["Mn", "1f", 0.5, 0, 0.5], ["Mn", "1g", 0, 0.5, 0.5], ["P", "2i", 0.0368, 0.0025, 0.7002], ["P", "2i", 0.0347, 0.5011, 0.1954], ["P", "2i", 0.4655, 0.3032, 0.4993], ["P", "2i", 0.4749, 0.8076, 0.9961], ["O", "2i", 0.0436, 0.1393, 0.7246], ["O", "2i", 0.0435, 0.6381, 0.219], ["O", "2i", 0.0632, 0.0519, 0.1909], ["O", "2i", 0.0685, 0.5518, 0.6955], ["O", "2i", 0.1621, 0.0431, 0.4029], ["O", "2i", 0.1602, 0.5452, 0.9085], ["O", "2i", 0.1828, 0.3286, 0.5338], ["O", "2i", 0.1958, 0.8364, 0.0338], ["O", "2i", 0.3179, 0.4667, 0.1704], ["O", "2i", 0.3184, 0.9688, 0.6719], ["O", "2i", 0.3237, 0.0894, 0.9619], ["O", "2i", 0.3389, 0.5928, 0.4553], ["O", "2i", 0.431, 0.8057, 0.4472], ["O", "2i", 0.4247, 0.3015, 0.9495], ["O", "2i", 0.4566, 0.2784, 0.3626], ["O", "2i", 0.4582, 0.78, 0.8597]], "relaxed_in": "r²SCAN+U (U = 1.7 eV on Mn)", "before_relaxation": {"source": "a calculated one from the Materials Project", "space_group": "P-1", "cell": {"a": 5.127, "b": 11.586, "c": 11.593, "alpha": 96.87, "beta": 93.18, "gamma": 93.45}, "sites": [["Zn", "1a", 0, 0, 0], ["Zn", "2i", 0.0784, 0.242, 0.8786], ["Zn", "2i", 0.0793, 0.7427, 0.3784], ["Zn", "2i", 0.4206, 0.1212, 0.2571], ["Zn", "2i", 0.4211, 0.6215, 0.7574], ["Mn", "1e", 0.5, 0.5, 0], ["Mn", "1f", 0.5, 0, 0.5], ["Mn", "1g", 0, 0.5, 0.5], ["P", "2i", 0.034, 0.0033, 0.6978], ["P", "2i", 0.0337, 0.5032, 0.1968], ["P", "2i", 0.4662, 0.3031, 0.4967], ["P", "2i", 0.4686, 0.8049, 0.9963], ["O", "2i", 0.0474, 0.1396, 0.7212], ["O", "2i", 0.0472, 0.6396, 0.221], ["O", "2i", 0.0676, 0.0491, 0.1923], ["O", "2i", 0.068, 0.5496, 0.694], ["O", "2i", 0.1641, 0.0408, 0.4044], ["O", "2i", 0.1644, 0.5407, 0.9054], ["O", "2i", 0.1877, 0.3302, 0.5336], ["O", "2i", 0.1899, 0.8326, 0.0335], ["O", "2i", 0.3124, 0.4665, 0.1697], ["O", "2i", 0.3122, 0.9664, 0.6699], ["O", "2i", 0.3286, 0.0929, 0.9604], ["O", "2i", 0.3356, 0.5945, 0.4592], ["O", "2i", 0.4323, 0.806, 0.4505], ["O", "2i", 0.4325, 0.3046, 0.9504], ["O", "2i", 0.4529, 0.2788, 0.3606], ["O", "2i", 0.4534, 0.7791, 0.8605]]}}, "values": {"formation_energy_eV_per_atom": -2.281, "energy_above_hull_meV_per_atom": 1, "band_gap_eV": 3.26, "density_g_per_cm3": 3.85, "volume_Å3_per_atom": 12.55, "magnetic_order": "ferrimagnetic", "kind_of_order_is_decided_in_this_method": false, "net_moment_μB_per_formula_unit": 5.0, "dimensions_of_bonding": 3, "is_polar": false, "nearest_neighbours_Å": {"P–O": 1.52, "Zn–O": 1.93, "Mn–O": 2.08}, "neighbours": {"Zn1": "6 O (2 at 1.98, 2 at 2.19 and 2 at 2.23 Å) [ZnO₆ octahedron, uneven bonds, angles 83 to 97°]", "Zn2, Zn3, Zn4 and Zn5": "5 O (4 at 1.93 to 2.02 and 1 at 2.38 to 2.47 Å)", "Mn1, Mn2 and Mn3": "6 O at 2.08 to 2.28 Å [MnO₆ octahedron, angles 80 to 100°]", "P1, P2, P3 and P4": "4 O at 1.52 to 1.56 Å", "O1, O2, O3, O15 and O16": "1 P at 1.55 to 1.56 Å and 2 Zn at 1.97 to 2.19 Å", "O4, O7, O9, O10, O13 and O14": "1 P at 1.54 to 1.56 Å, 1 Zn at 1.93 to 1.98 Å (P–O–Zn 102 to 136°) and 1 Mn at 2.23 to 2.28 Å", "O5, O6 and O12": "1 P at 1.52 Å, 1 Mn at 2.08 to 2.10 Å (P–O–Mn 141 to 143°) and 1 Zn at 2.38 to 2.47 Å", "O8 and O11": "1 P at 1.52 to 1.54 Å and 2 Zn (1 at 1.93 to 1.98 and 1 at 2.23 to 2.47 Å)"}, "shortest_distances_of_other_pairs_Å": {"Zn–P": 2.72, "Zn–Zn": 3.0, "Zn–Mn": 3.26}, "lowest_mixture_of_other_formulas": [{"formula": "Zn2Mn(PO4)2", "space_group": "P2_1/c", "share_of_atoms": 0.75, "formation_energy_eV_per_atom": -2.301, "structure_is_by_analogy": true}, {"formula": "Zn3(PO4)2", "space_group": "C2/c", "share_of_atoms": 0.25, "formation_energy_eV_per_atom": -2.224, "structure_is_from": "the Materials Project"}], "energy_above_that_mixture_meV_per_atom": 1}, "notes_on_the_results": {"notes": ["Through its 5 to 6 O, each Zn shares edges with 1 to 2 Zn, 0 to 1 Mn and 0 to 1 P, and corners with 0 to 2 Zn (Zn–O–Zn 119°), 0 to 1 Mn and 3 to 6 P. Through its 6 O, each Mn shares edges with 2 Zn, and corners with 2 Zn and 6 P. Through its 4 O, P1 shares an edge with 1 Zn, and corners with 4 Zn and 2 Mn. Through their 4 O, P2 and P3 each share an edge with 1 Zn, and corners with 3 Zn and 3 Mn. Through its 4 O, P4 shares an edge with 1 Zn, and corners with 5 Zn and 1 Mn.", "The magnetic order is undecided, since the lowest states are too close to rank with confidence.", "Occupations of the d shells' natural orbitals, out of 1 for each spin, with U = 1.7 eV on Mn: Mn1, majority 1.00 × 3, 0.99 × 2 and minority 0.09, 0.06, 0.03, 0.02 × 2; Mn2, majority 1.00 × 3, 0.99 × 2 and minority 0.09, 0.07, 0.02 × 3; Mn3, majority 1.00 × 3, 0.99 × 2 and minority 0.09, 0.06, 0.02 × 3.", "Whether the band gap is direct is left open, since the calculated cell is nearly 2 copies of a smaller one, whose bands it folds together."]}, "run_times": {"relaxation_and_ground_state": ["The learned potential PET-OMat, first guess at the structure, which DFT may not use (52 atoms): 19 s on 4 vCPUs (AMD EPYC).", "r²SCAN+U single point, 16 runs (spin-polarised): from 21 s (52 atoms, 12 k-points, light settings) to 70 s (52 atoms, 72 k-points) on 16 vCPUs, summing to 9.2 min.", "r²SCAN+U single point, 9 runs (spin-polarised, light settings): from 22 s (52 atoms, 12 k-points) to 2.7 min (52 atoms, 16 k-points) on 4 vCPUs, summing to 13 min.", "r²SCAN+U single point (104 atoms, 36 k-points, spin-polarised): 6 s on one H100 GPU.", "r²SCAN+U relaxation (52 atoms, 16 k-points, spin-polarised, 6 steps): 5 s on one H100 GPU.", "r²SCAN+U single point with band energies, 3 runs (52 atoms, 72 k-points, spin-polarised): from 5 s (bands at 15 k-points) to 6 s (bands at 80 k-points) on one H100 GPU, summing to 16 s.", "Together these used 3.3 vCPU-hours and 27 s of an H100."]}}